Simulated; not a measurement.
{"material": "amorphous Si₈₇B₁₃ oxynitride with 23% N", "nominal_atomic_percent": {"B": 4.75, "N": 14.59, "O": 48.85, "Si": 31.8}, "how_its_cells_were_made": "The learned potential PET-MAD-S 1.6 cooled 6 melts of about 101 atoms (starting temperature 4400 to 4500 K) at 120 K/ps, with its pressure corrected to DFT's, to 45% of their starting temperature, and then to 300 K in a few ps. VASP, in r²SCAN+rVV10 without spin, then relaxed each glass's atoms and volume at 0 K. Springs kept the hot anions from pairing. So fast a quench leaves more disorder than a real glass has, and the composition may really crystallise or unmix.", "caution": "Some of these results are doubtful; see the notes after them.", "cells": 6, "density": {"method": "The volume that VASP's r²SCAN+rVV10 gave after the learned potential's quench.", "known_error": "It was 4% from the measured density (root mean square) in 45 oxide glasses and dense films.", "g_per_cm3": 2.32}, "thermal_conductivity": {"method": "Calculated by the harmonic theory of Allen and Feldman, in r²SCAN+rVV10 without spin, by our plane-wave PAW DFT code. That relaxed each cell's atoms again at its volume, to 0.003 eV/Å, and found its force constants by perturbation theory, at 500 eV and Γ. They were interpolated to 4×4×4 wavevectors, with the long-ranged forces of the Born charges. A mode's diffusivity sums its couplings to the others by the heat flux, and we gave that sum's delta function a Gaussian's standard deviation of 1.6 to 1.7 meV, which is four spacings of the lower half of the modes. The modes have Bose–Einstein statistics, and the structure is frozen at every temperature. Anharmonicity, the long free paths of sound waves, any electrons' heat and a film's interfaces are left out.", "known_error": "It usually reads low, and it failed its check on films. For about 55 bulk oxide glasses at room temperature, it gave a median 0.8 of the measured value, and 0.65 to 1.1 for eight in ten. About a quarter of those were measured as diffusivities, which we multiplied by our own heat capacities. For 19 oxide and nitride films the median was 0.8 too, but that range was 0.5 to 1.6, and it predicted the changes between one laboratory's films no better than assuming none. In–Zn and In–Ga–Zn oxides read 0.45 to 0.75, and no oxide of Hf or Zr could be checked. Other temperatures are nearly unchecked, and the cold values can be much lower still, as Si₃N₄'s was at 100 K.", "numerical_tests": "In tests on three to fourteen oxide cells each, other k-points, a higher cutoff or HSE06 moved the value at 300 K by under 2%. Twice the atoms moved Al₂O₃'s by 2%, and SiO₂'s by −1 ± 8%. VASP's force constants, with our own sum, agreed within 3% in two cells.", "cautions": ["Some of these results are doubtful; see the notes after them."], "at_300_k_w_per_m_k": 0.898, "its_standard_error_over_the_cells": 0.04, "by_cell_at_300_k_w_per_m_k": {"1": 1.02, "2": 0.978, "3": 0.938, "4": 0.807, "5": 0.832, "6": 0.813}, "thermal_diffusivity_at_300_k_mm2_per_s": 0.526, "by_temperature_w_per_m_k": {"100 K": 0.41, "150 K": 0.593, "200 K": 0.725, "250 K": 0.823, "300 K": 0.898, "400 K": 1.0, "500 K": 1.07, "600 K": 1.11}, "notes_on_the_results": {"cautions": ["In cell 6, some interpolated modes away from Γ are imaginary, and are left out."]}}, "minimum_thermal_conductivity": {"method": "Cahill and Pohl's formula, for comparison, with the speeds of sound from Voigt's averages of VASP's r²SCAN+rVV10 elastic constants. For those a learned potential proposed how the ions follow a strain.", "known_error": "For about 75 oxides and nitrides, the value at 300 K was a median 1.0 times the measured one, and 0.7 to 1.6 for eight in ten. Such cells' Young's moduli average about a fifth under the measured ones, so the speeds are probably a tenth low.", "longitudinal_and_transverse_speeds_km_per_s": [6.47, 3.83], "at_300_k_w_per_m_k": 1.1, "at_high_temperature_w_per_m_k": 1.4}, "thermodynamics": {"method": "Our harmonic sums over the same r²SCAN+rVV10 modes of our DFT code, at constant volume.", "known_error": "They weren't checked against measurements. They leave out anharmonicity, expansion, the glass transition and the configurational entropy.", "heat_capacity_j_per_g_k": {"100 K": 0.241, "150 K": 0.392, "200 K": 0.524, "250 K": 0.638, "300 K": 0.736, "400 K": 0.887, "500 K": 0.991, "600 K": 1.06}, "vibrational_entropy_at_300_k_j_per_k_and_mole_of_atoms": 12.8, "zero_point_energy_mev_per_atom": 109.0}, "vibrations": {"method": "Our sums over the same harmonic r²SCAN+rVV10 modes and Allen–Feldman diffusivities of our DFT code, with the cells pooled. A participation ratio is 1 where all atoms share a mode's energy equally.", "known_error": "They weren't checked against measurements. In four cells of various glasses, VASP's wavenumbers agreed within about 5 cm⁻¹ (root mean square). So small a cell describes the lowest band poorly, and overstates a localised mode's participation ratio.", "columns": ["per cent of the modes", "their mean diffusivity in mm²/s", "per cent of the conductivity at 300 K", "their mean participation ratio at Γ", "per cent of the infrared intensity at Γ, by the Born charges of every cell"], "by_wavenumber_per_cm": {"0 to 100": [4.5, 0.985, 14.6, 0.42, 0.0], "100 to 200": [10.2, 0.76, 24.8, 0.48, 0.2], "200 to 300": [11.6, 0.633, 21.8, 0.46, 0.8], "300 to 400": [12.5, 0.501, 16.6, 0.48, 3.3], "400 to 500": [11.2, 0.368, 9.6, 0.45, 7.5], "500 to 600": [6.1, 0.306, 3.6, 0.38, 3.3], "600 to 700": [6.1, 0.316, 3.0, 0.31, 3.0], "700 to 800": [7.1, 0.271, 2.4, 0.31, 5.6], "800 to 900": [7.4, 0.185, 1.4, 0.25, 10.7], "900 to 1000": [5.8, 0.125, 0.5, 0.14, 16.8], "1000 to 1100": [7.0, 0.196, 0.8, 0.17, 22.9], "1100 to 1200": [5.6, 0.269, 0.6, 0.18, 13.5], "1200 to 1300": [2.4, 0.171, 0.1, 0.09, 4.2], "1300 to 1400": [1.3, 0.095, 0.0, 0.04, 3.4], "1400 to 1500": [0.9, 0.102, 0.0, 0.03, 2.9], "1800 to 1900": [0.1, 0.027, 0.0, 0.02, 0.2], "1900 to 2000": [0.1, 0.066, 0.0, 0.02, 0.9], "2000 to 2100": [0.1, 0.034, 0.0, 0.02, 0.5]}}, "dielectric_response": {"method": "Perturbation theory in r²SCAN+rVV10 by our DFT code, on a shifted 2×2×2 mesh, with the ions' part from the harmonic modes at Γ. One soft mode can dominate that part in a cell, so these are medians over every cell.", "known_error": "These weren't themselves checked against measurements. In 356 oxide cells both constants were a median 2% above those of a method in VASP, whose static constant erred by about 25% against measured oxides. That one was 1.6 to 1.8 times too high for five of nine films with much La or Zr, and only 0.4 to 0.6 of the four highest measured constants, those of Nb₂O₅, SrTa₂O₆, LaLuO₃ and a bismuth borate.", "electronic_dielectric_constant": 2.48, "static_dielectric_constant": 4.52, "mean_born_charges_e": {"B": 2.06, "N": -1.95, "O": -1.67, "Si": 3.14}}, "notes_on_the_results": {"caution": ["In these cells, as last relaxed in r²SCAN+rVV10 by our DFT code, boron has only two neighbours within 2 Å at 4 of 29 sites. The learned potential's fast quench often leaves such atoms, which a real glass needn't have. In r²SCAN+rVV10, cells with them typically have a harmonic mode at 1,800 to 2,100 cm⁻¹, which cells without them lack."]}, "run_times": ["r²SCAN+rVV10 relaxation, perturbation theory with a field and Allen–Feldman sums in our DFT code, 6 runs (99 to 104 atoms): 380 to 473 s each on 16 vCPUs (AMD EPYC)."]}